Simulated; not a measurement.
{"series": "O₂ molecules in amorphous In–Ga–Zn oxide (In:Ga:Zn = 4:1:1)", "what_changes": "the site", "about": "These values are gathered from the members' own records, and the series may have further members that aren't given here. A pair of members is compared in the methods that have both. The methods disagree on it if two put it in opposite orders, each by more than any stated margin, and it's otherwise too close to tell if one is within that margin. Signs are counted likewise. A percentage is null where the mean size is within the margin. Agreement between methods doesn't show that they're right.", "quantities": [{"quantity": "the level (0/−2) from the conduction edge, in eV", "methods_and_checks": ["Plane-wave PAW DFT in our DFT code, in periodic amorphous cells of about 72 metal atoms that a learned potential quenched and r²SCAN relaxed. r²SCAN found the structures, and the hybrids are single points there. DD-PBE0 has 1/ε∞ of exact exchange, and HISS is a double range-separated hybrid. Each site is an O that was chosen beside its cell's widest void. \"HSE06, relaxed\" is no single point, but has each structure converged again in HSE06. At each charge DFT relaxed starting structures about the site. Where a first round of those gave a form of the wanted sort, with an even number of electrons, a learned potential proposed more. The lowest form of that sort was taken, which needn't be the lowest in the cell. Where hops were searched, it then settled, step by step, into any lower minimum that it reaches with its charge kept, either over less than 0.2 eV or, if that minimum is no hop away, by a way no higher than its lowest hop. The film wasn't annealed about it. The two added O stay bonded: as a molecule at 0, a superoxide at −1 and a peroxide at −2. Unlike other even forms, the molecule was relaxed with spin, as a triplet, and has to keep at least 1.4 of its spin of 2 on its own atoms. Two separate added O may lie lower, and so may the charge −4, as two oxide ions. The first starts lay within about 3.5 Å of the chosen O, and were followed wherever they relaxed to. No dispersion correction was added, which would lower a molecule's energy in the film. Its turning and rattling are treated as harmonic vibrations, which is crude in a wide void. A formation energy has the Fermi level at the same method's conduction edge, counts O from ½O₂ at rest, and has Kumagai and Oba's correction for a charge's images. A level (q/q′) is the Fermi level at which those charges' lowest forms tie. Unless they say otherwise, levels are counted from the same method's conduction edge in the perfect cell, with its atoms at rest, so a positive one is in the band. The valence edge is that cell's highest filled level, and a level under it means that the holes would rather be in the band. Two charges' forms may lie at different places, and what is calculated from both then includes the energy of that move. A site that has no such form, as one that traps nothing, has no value. At 30 sites of ten such defects in three compositions, r²SCAN's search was repeated with up to twice the starts and other random shakes. Of their 55 forms, 51 kept their energy within 0.05 eV. The other four differed by 0.3 to 0.5 eV (20 to 35% of r²SCAN's mean gap), two each way, so a search can miss a lower form. In cells four times as large, relaxed again in r²SCAN at the lower cutoff and with no new search, 55 formation energies moved by 0.13 eV, and 39 levels by 0.12 (root mean squares; both about 9% of that gap). Those of charged added O, of two holes and of two trapped electrons moved by up to 0.5. At the same structures, 16 r²SCAN levels differed in VASP by 0.04 eV, and 47 formation energies by 0.08 (root mean squares; 3 and 6% of that gap). From each method's conduction edge, 27 two-electron levels of added O, and of N, F or Cl in an O's place, lay on average 0.60 eV higher in r²SCAN than in the RPA with G₀W₀'s edge, and 0.42 higher in HSE06 (20 and 14% of G₀W₀'s gap). DD-PBE0's and HISS's differed from the RPA's by 2 and 4% of it (root mean squares). No energy or level of this defect in an amorphous film was compared with a measurement, so those and their trends with composition are unchecked. We found no sound measured energy of a peroxide of In, Ga or Zn. In crystals, the enthalpies of making Li₂O₂, SrO₂ and BaO₂ from their metals' oxides and O₂ were compared with measured ones, at 298 K and with r²SCAN's harmonic modes. HSE06's were too high by 0.29 eV for each added O (a root mean square; 49% of their size), which misses our bar of 0.2 eV, DD-PBE0's by 49%, HISS's by 41% and r²SCAN's by 27%. HSE06's changes between metals were off by 17% of the measured changes, within our bar of 50%. HSE06's gap of amorphous InGaZnO₄ is 21% under measured ones, and DD-PBE0's and HISS's are 8 to 9% over."], "members": [{"member": "cell 1, site 143", "note": "Its charges' forms lie 2.2 Å apart.", "r²SCAN": -0.36, "HSE06": -0.61, "DD-PBE0": -0.95, "HISS": -1.17}, {"member": "cell 2, site 165", "note": "Its charges' forms lie 3.3 Å apart.", "r²SCAN": -0.4, "HSE06": -0.54, "DD-PBE0": -0.87, "HISS": -0.97, "HSE06, relaxed": -0.57}, {"member": "cell 3, site 86", "note": "Its charges' forms lie 3.8 Å apart.", "r²SCAN": -0.52, "HSE06": -0.77, "DD-PBE0": -1.1, "HISS": -1.34, "HSE06, relaxed": -0.8}, {"member": "cell 4, site 170", "note": "Its charges' forms lie 2.1 Å apart.", "r²SCAN": -0.18, "HSE06": -0.43, "DD-PBE0": -0.76, "HISS": -0.93, "HSE06, relaxed": -0.47}, {"member": "cell 5, site 124", "note": "One of its forms is shallow in r²SCAN.", "r²SCAN": 0.01, "HSE06": -0.19, "DD-PBE0": -0.52, "HISS": -0.7, "HSE06, relaxed": -0.22}, {"member": "cell 6, site 121", "r²SCAN": -0.26, "HSE06": -0.44, "DD-PBE0": -0.77, "HISS": -0.92, "HSE06, relaxed": -0.5}, {"member": "cell 7, site 91", "note": "Its charges' forms lie 2.5 Å apart.", "r²SCAN": -0.19, "HSE06": -0.36, "DD-PBE0": -0.69, "HISS": -0.8, "HSE06, relaxed": -0.4}], "agreement": {"margin": 0.05, "all methods": {"on_each_member's_sign": {"agree": 6, "disagree": 0, "too_close_to_tell": 1}, "on_each_pair's_order": {"agree": 16, "disagree": 0, "too_close_to_tell": 5}}, "HSE06 against r²SCAN": {"on_each_member's_sign": {"agree": 6, "disagree": 0, "too_close_to_tell": 1}, "on_each_pair's_order": {"agree": 18, "disagree": 0, "too_close_to_tell": 3}, "mean_difference": -0.206, "mean_absolute_difference_as_percent_of_the_mean_size": 75.0, "mean_absolute_difference_in_changes_between_members_as_percent_of_their_mean_size": 25.5}, "DD-PBE0 against r²SCAN": {"on_each_member's_sign": {"agree": 6, "disagree": 0, "too_close_to_tell": 1}, "on_each_pair's_order": {"agree": 18, "disagree": 0, "too_close_to_tell": 3}, "mean_difference": -0.537, "mean_absolute_difference_as_percent_of_the_mean_size": 195.8, "mean_absolute_difference_in_changes_between_members_as_percent_of_their_mean_size": 26.8}, "HISS against r²SCAN": {"on_each_member's_sign": {"agree": 6, "disagree": 0, "too_close_to_tell": 1}, "on_each_pair's_order": {"agree": 16, "disagree": 0, "too_close_to_tell": 5}, "mean_difference": -0.704, "mean_absolute_difference_as_percent_of_the_mean_size": 256.8, "mean_absolute_difference_in_changes_between_members_as_percent_of_their_mean_size": 56.4}, "HSE06, relaxed against r²SCAN": {"on_each_member's_sign": {"agree": 5, "disagree": 0, "too_close_to_tell": 1}, "on_each_pair's_order": {"agree": 13, "disagree": 0, "too_close_to_tell": 2}, "mean_difference": -0.237, "mean_absolute_difference_as_percent_of_the_mean_size": 91.0, "mean_absolute_difference_in_changes_between_members_as_percent_of_their_mean_size": 24.3}}}, {"quantity": "the level (0/−1) from the conduction edge, in eV", "methods_and_checks": ["Plane-wave PAW DFT in our DFT code, in periodic amorphous cells of about 72 metal atoms that a learned potential quenched and r²SCAN relaxed. r²SCAN found the structures, and the hybrids are single points there. DD-PBE0 has 1/ε∞ of exact exchange, and HISS is a double range-separated hybrid. Each site is an O that was chosen beside its cell's widest void. \"HSE06, relaxed\" is no single point, but has each structure converged again in HSE06. At each charge DFT relaxed starting structures about the site. Where a first round of those gave a form of the wanted sort, with an even number of electrons, a learned potential proposed more. The lowest form of that sort was taken, which needn't be the lowest in the cell. Where hops were searched, it then settled, step by step, into any lower minimum that it reaches with its charge kept, either over less than 0.2 eV or, if that minimum is no hop away, by a way no higher than its lowest hop. The film wasn't annealed about it. The two added O stay bonded: as a molecule at 0, a superoxide at −1 and a peroxide at −2. Unlike other even forms, the molecule was relaxed with spin, as a triplet, and has to keep at least 1.4 of its spin of 2 on its own atoms. Two separate added O may lie lower, and so may the charge −4, as two oxide ions. The first starts lay within about 3.5 Å of the chosen O, and were followed wherever they relaxed to. No dispersion correction was added, which would lower a molecule's energy in the film. Its turning and rattling are treated as harmonic vibrations, which is crude in a wide void. A formation energy has the Fermi level at the same method's conduction edge, counts O from ½O₂ at rest, and has Kumagai and Oba's correction for a charge's images. A level (q/q′) is the Fermi level at which those charges' lowest forms tie. Unless they say otherwise, levels are counted from the same method's conduction edge in the perfect cell, with its atoms at rest, so a positive one is in the band. The valence edge is that cell's highest filled level, and a level under it means that the holes would rather be in the band. Two charges' forms may lie at different places, and what is calculated from both then includes the energy of that move. A site that has no such form, as one that traps nothing, has no value. At 30 sites of ten such defects in three compositions, r²SCAN's search was repeated with up to twice the starts and other random shakes. Of their 55 forms, 51 kept their energy within 0.05 eV. The other four differed by 0.3 to 0.5 eV (20 to 35% of r²SCAN's mean gap), two each way, so a search can miss a lower form. In cells four times as large, relaxed again in r²SCAN at the lower cutoff and with no new search, 55 formation energies moved by 0.13 eV, and 39 levels by 0.12 (root mean squares; both about 9% of that gap). Those of charged added O, of two holes and of two trapped electrons moved by up to 0.5. At the same structures, 16 r²SCAN levels differed in VASP by 0.04 eV, and 47 formation energies by 0.08 (root mean squares; 3 and 6% of that gap). From each method's conduction edge, 27 two-electron levels of added O, and of N, F or Cl in an O's place, lay on average 0.60 eV higher in r²SCAN than in the RPA with G₀W₀'s edge, and 0.42 higher in HSE06 (20 and 14% of G₀W₀'s gap). DD-PBE0's and HISS's differed from the RPA's by 2 and 4% of it (root mean squares). No energy or level of this defect in an amorphous film was compared with a measurement, so those and their trends with composition are unchecked. We found no sound measured energy of a peroxide of In, Ga or Zn. In crystals, the enthalpies of making Li₂O₂, SrO₂ and BaO₂ from their metals' oxides and O₂ were compared with measured ones, at 298 K and with r²SCAN's harmonic modes. HSE06's were too high by 0.29 eV for each added O (a root mean square; 49% of their size), which misses our bar of 0.2 eV, DD-PBE0's by 49%, HISS's by 41% and r²SCAN's by 27%. HSE06's changes between metals were off by 17% of the measured changes, within our bar of 50%. HSE06's gap of amorphous InGaZnO₄ is 21% under measured ones, and DD-PBE0's and HISS's are 8 to 9% over."], "members": [{"member": "cell 1, site 143", "r²SCAN": -0.39, "HSE06": -0.63, "DD-PBE0": -0.97, "HISS": -1.12}, {"member": "cell 2, site 165", "note": "Its charges' forms lie 3.0 Å apart.", "r²SCAN": -0.28, "HSE06": -0.4, "DD-PBE0": -0.73, "HISS": -0.89, "HSE06, relaxed": -0.44}, {"member": "cell 3, site 86", "note": "Its charges' forms lie 3.9 Å apart.", "r²SCAN": -0.44, "HSE06": -0.75, "DD-PBE0": -1.09, "HISS": -1.46, "HSE06, relaxed": -0.82}, {"member": "cell 4, site 170", "r²SCAN": -0.35, "HSE06": -0.6, "DD-PBE0": -0.94, "HISS": -1.12, "HSE06, relaxed": -0.63}, {"member": "cell 5, site 124", "r²SCAN": -0.33, "HSE06": -0.55, "DD-PBE0": -0.9, "HISS": -1.1, "HSE06, relaxed": -0.57}, {"member": "cell 6, site 121", "r²SCAN": -0.49, "HSE06": -0.75, "DD-PBE0": -1.09, "HISS": -1.26, "HSE06, relaxed": -0.78}, {"member": "cell 7, site 91", "note": "Its charges' forms lie 2.4 Å apart.", "r²SCAN": -0.13, "HSE06": -0.29, "DD-PBE0": -0.62, "HISS": -0.78, "HSE06, relaxed": -0.33}], "agreement": {"margin": 0.05, "all methods": {"on_each_member's_sign": {"agree": 7, "disagree": 0}, "on_each_pair's_order": {"agree": 15, "disagree": 0, "too_close_to_tell": 6}}, "HSE06 against r²SCAN": {"on_each_member's_sign": {"agree": 7, "disagree": 0}, "on_each_pair's_order": {"agree": 16, "disagree": 0, "too_close_to_tell": 5}, "mean_difference": -0.223, "mean_absolute_difference_as_percent_of_the_mean_size": 64.7, "mean_absolute_difference_in_changes_between_members_as_percent_of_their_mean_size": 54.8}, "DD-PBE0 against r²SCAN": {"on_each_member's_sign": {"agree": 7, "disagree": 0}, "on_each_pair's_order": {"agree": 16, "disagree": 0, "too_close_to_tell": 5}, "mean_difference": -0.561, "mean_absolute_difference_as_percent_of_the_mean_size": 163.1, "mean_absolute_difference_in_changes_between_members_as_percent_of_their_mean_size": 57.5}, "HISS against r²SCAN": {"on_each_member's_sign": {"agree": 7, "disagree": 0}, "on_each_pair's_order": {"agree": 15, "disagree": 0, "too_close_to_tell": 6}, "mean_difference": -0.76, "mean_absolute_difference_as_percent_of_the_mean_size": 220.7, "mean_absolute_difference_in_changes_between_members_as_percent_of_their_mean_size": 103.4}, "HSE06, relaxed against r²SCAN": {"on_each_member's_sign": {"agree": 6, "disagree": 0}, "on_each_pair's_order": {"agree": 12, "disagree": 0, "too_close_to_tell": 3}, "mean_difference": -0.258, "mean_absolute_difference_as_percent_of_the_mean_size": 76.7, "mean_absolute_difference_in_changes_between_members_as_percent_of_their_mean_size": 61.3}}}, {"quantity": "the level (−1/−2) from the conduction edge, in eV", "methods_and_checks": ["Plane-wave PAW DFT in our DFT code, in periodic amorphous cells of about 72 metal atoms that a learned potential quenched and r²SCAN relaxed. r²SCAN found the structures, and the hybrids are single points there. DD-PBE0 has 1/ε∞ of exact exchange, and HISS is a double range-separated hybrid. Each site is an O that was chosen beside its cell's widest void. \"HSE06, relaxed\" is no single point, but has each structure converged again in HSE06. At each charge DFT relaxed starting structures about the site. Where a first round of those gave a form of the wanted sort, with an even number of electrons, a learned potential proposed more. The lowest form of that sort was taken, which needn't be the lowest in the cell. Where hops were searched, it then settled, step by step, into any lower minimum that it reaches with its charge kept, either over less than 0.2 eV or, if that minimum is no hop away, by a way no higher than its lowest hop. The film wasn't annealed about it. The two added O stay bonded: as a molecule at 0, a superoxide at −1 and a peroxide at −2. Unlike other even forms, the molecule was relaxed with spin, as a triplet, and has to keep at least 1.4 of its spin of 2 on its own atoms. Two separate added O may lie lower, and so may the charge −4, as two oxide ions. The first starts lay within about 3.5 Å of the chosen O, and were followed wherever they relaxed to. No dispersion correction was added, which would lower a molecule's energy in the film. Its turning and rattling are treated as harmonic vibrations, which is crude in a wide void. A formation energy has the Fermi level at the same method's conduction edge, counts O from ½O₂ at rest, and has Kumagai and Oba's correction for a charge's images. A level (q/q′) is the Fermi level at which those charges' lowest forms tie. Unless they say otherwise, levels are counted from the same method's conduction edge in the perfect cell, with its atoms at rest, so a positive one is in the band. The valence edge is that cell's highest filled level, and a level under it means that the holes would rather be in the band. Two charges' forms may lie at different places, and what is calculated from both then includes the energy of that move. A site that has no such form, as one that traps nothing, has no value. At 30 sites of ten such defects in three compositions, r²SCAN's search was repeated with up to twice the starts and other random shakes. Of their 55 forms, 51 kept their energy within 0.05 eV. The other four differed by 0.3 to 0.5 eV (20 to 35% of r²SCAN's mean gap), two each way, so a search can miss a lower form. In cells four times as large, relaxed again in r²SCAN at the lower cutoff and with no new search, 55 formation energies moved by 0.13 eV, and 39 levels by 0.12 (root mean squares; both about 9% of that gap). Those of charged added O, of two holes and of two trapped electrons moved by up to 0.5. At the same structures, 16 r²SCAN levels differed in VASP by 0.04 eV, and 47 formation energies by 0.08 (root mean squares; 3 and 6% of that gap). From each method's conduction edge, 27 two-electron levels of added O, and of N, F or Cl in an O's place, lay on average 0.60 eV higher in r²SCAN than in the RPA with G₀W₀'s edge, and 0.42 higher in HSE06 (20 and 14% of G₀W₀'s gap). DD-PBE0's and HISS's differed from the RPA's by 2 and 4% of it (root mean squares). No energy or level of this defect in an amorphous film was compared with a measurement, so those and their trends with composition are unchecked. We found no sound measured energy of a peroxide of In, Ga or Zn. In crystals, the enthalpies of making Li₂O₂, SrO₂ and BaO₂ from their metals' oxides and O₂ were compared with measured ones, at 298 K and with r²SCAN's harmonic modes. HSE06's were too high by 0.29 eV for each added O (a root mean square; 49% of their size), which misses our bar of 0.2 eV, DD-PBE0's by 49%, HISS's by 41% and r²SCAN's by 27%. HSE06's changes between metals were off by 17% of the measured changes, within our bar of 50%. HSE06's gap of amorphous InGaZnO₄ is 21% under measured ones, and DD-PBE0's and HISS's are 8 to 9% over."], "members": [{"member": "cell 1, site 143", "note": "Its charges' forms lie 2.4 Å apart.", "r²SCAN": -0.33, "HSE06": -0.59, "DD-PBE0": -0.93, "HISS": -1.23}, {"member": "cell 2, site 165", "r²SCAN": -0.53, "HSE06": -0.69, "DD-PBE0": -1.02, "HISS": -1.05, "HSE06, relaxed": -0.69}, {"member": "cell 3, site 86", "r²SCAN": -0.61, "HSE06": -0.78, "DD-PBE0": -1.11, "HISS": -1.22, "HSE06, relaxed": -0.78}, {"member": "cell 4, site 170", "note": "Its charges' forms lie 2.3 Å apart.", "r²SCAN": -0.01, "HSE06": -0.25, "DD-PBE0": -0.58, "HISS": -0.74, "HSE06, relaxed": -0.3}, {"member": "cell 5, site 124", "note": "One of its forms is shallow in r²SCAN.", "r²SCAN": 0.35, "HSE06": 0.18, "DD-PBE0": -0.15, "HISS": -0.3, "HSE06, relaxed": 0.12}, {"member": "cell 6, site 121", "r²SCAN": -0.02, "HSE06": -0.12, "DD-PBE0": -0.45, "HISS": -0.57, "HSE06, relaxed": -0.23}, {"member": "cell 7, site 91", "r²SCAN": -0.26, "HSE06": -0.43, "DD-PBE0": -0.76, "HISS": -0.82, "HSE06, relaxed": -0.47}], "agreement": {"margin": 0.05, "all methods": {"on_each_member's_sign": {"agree": 4, "disagree": 1, "too_close_to_tell": 2}, "on_each_pair's_order": {"agree": 18, "disagree": 1, "too_close_to_tell": 2}}, "HSE06 against r²SCAN": {"on_each_member's_sign": {"agree": 5, "disagree": 0, "too_close_to_tell": 2}, "on_each_pair's_order": {"agree": 20, "disagree": 0, "too_close_to_tell": 1}, "mean_difference": -0.181, "mean_absolute_difference_as_percent_of_the_mean_size": 60.2, "mean_absolute_difference_in_changes_between_members_as_percent_of_their_mean_size": 15.1}, "DD-PBE0 against r²SCAN": {"on_each_member's_sign": {"agree": 4, "disagree": 1, "too_close_to_tell": 2}, "on_each_pair's_order": {"agree": 20, "disagree": 0, "too_close_to_tell": 1}, "mean_difference": -0.513, "mean_absolute_difference_as_percent_of_the_mean_size": 170.1, "mean_absolute_difference_in_changes_between_members_as_percent_of_their_mean_size": 15.8}, "HISS against r²SCAN": {"on_each_member's_sign": {"agree": 4, "disagree": 1, "too_close_to_tell": 2}, "on_each_pair's_order": {"agree": 18, "disagree": 1, "too_close_to_tell": 2}, "mean_difference": -0.646, "mean_absolute_difference_as_percent_of_the_mean_size": 214.2, "mean_absolute_difference_in_changes_between_members_as_percent_of_their_mean_size": 37.6}, "HSE06, relaxed against r²SCAN": {"on_each_member's_sign": {"agree": 4, "disagree": 0, "too_close_to_tell": 2}, "on_each_pair's_order": {"agree": 14, "disagree": 0, "too_close_to_tell": 1}, "mean_difference": -0.212, "mean_absolute_difference_as_percent_of_the_mean_size": 71.3, "mean_absolute_difference_in_changes_between_members_as_percent_of_their_mean_size": 12.6}}}, {"quantity": "the correlation energy U, which is the second electron's level less the first's, in eV", "methods_and_checks": ["Plane-wave PAW DFT in our DFT code, in periodic amorphous cells of about 72 metal atoms that a learned potential quenched and r²SCAN relaxed. r²SCAN found the structures, and the hybrids are single points there. DD-PBE0 has 1/ε∞ of exact exchange, and HISS is a double range-separated hybrid. Each site is an O that was chosen beside its cell's widest void. \"HSE06, relaxed\" is no single point, but has each structure converged again in HSE06. At each charge DFT relaxed starting structures about the site. Where a first round of those gave a form of the wanted sort, with an even number of electrons, a learned potential proposed more. The lowest form of that sort was taken, which needn't be the lowest in the cell. Where hops were searched, it then settled, step by step, into any lower minimum that it reaches with its charge kept, either over less than 0.2 eV or, if that minimum is no hop away, by a way no higher than its lowest hop. The film wasn't annealed about it. The two added O stay bonded: as a molecule at 0, a superoxide at −1 and a peroxide at −2. Unlike other even forms, the molecule was relaxed with spin, as a triplet, and has to keep at least 1.4 of its spin of 2 on its own atoms. Two separate added O may lie lower, and so may the charge −4, as two oxide ions. The first starts lay within about 3.5 Å of the chosen O, and were followed wherever they relaxed to. No dispersion correction was added, which would lower a molecule's energy in the film. Its turning and rattling are treated as harmonic vibrations, which is crude in a wide void. A formation energy has the Fermi level at the same method's conduction edge, counts O from ½O₂ at rest, and has Kumagai and Oba's correction for a charge's images. A level (q/q′) is the Fermi level at which those charges' lowest forms tie. Unless they say otherwise, levels are counted from the same method's conduction edge in the perfect cell, with its atoms at rest, so a positive one is in the band. The valence edge is that cell's highest filled level, and a level under it means that the holes would rather be in the band. Two charges' forms may lie at different places, and what is calculated from both then includes the energy of that move. A site that has no such form, as one that traps nothing, has no value. At 30 sites of ten such defects in three compositions, r²SCAN's search was repeated with up to twice the starts and other random shakes. Of their 55 forms, 51 kept their energy within 0.05 eV. The other four differed by 0.3 to 0.5 eV (20 to 35% of r²SCAN's mean gap), two each way, so a search can miss a lower form. In cells four times as large, relaxed again in r²SCAN at the lower cutoff and with no new search, 55 formation energies moved by 0.13 eV, and 39 levels by 0.12 (root mean squares; both about 9% of that gap). Those of charged added O, of two holes and of two trapped electrons moved by up to 0.5. At the same structures, 16 r²SCAN levels differed in VASP by 0.04 eV, and 47 formation energies by 0.08 (root mean squares; 3 and 6% of that gap). From each method's conduction edge, 27 two-electron levels of added O, and of N, F or Cl in an O's place, lay on average 0.60 eV higher in r²SCAN than in the RPA with G₀W₀'s edge, and 0.42 higher in HSE06 (20 and 14% of G₀W₀'s gap). DD-PBE0's and HISS's differed from the RPA's by 2 and 4% of it (root mean squares). No energy or level of this defect in an amorphous film was compared with a measurement, so those and their trends with composition are unchecked. We found no sound measured energy of a peroxide of In, Ga or Zn. In crystals, the enthalpies of making Li₂O₂, SrO₂ and BaO₂ from their metals' oxides and O₂ were compared with measured ones, at 298 K and with r²SCAN's harmonic modes. HSE06's were too high by 0.29 eV for each added O (a root mean square; 49% of their size), which misses our bar of 0.2 eV, DD-PBE0's by 49%, HISS's by 41% and r²SCAN's by 27%. HSE06's changes between metals were off by 17% of the measured changes, within our bar of 50%. HSE06's gap of amorphous InGaZnO₄ is 21% under measured ones, and DD-PBE0's and HISS's are 8 to 9% over."], "members": [{"member": "cell 1, site 143", "note": "Its charges' forms lie up to 2.4 Å apart.", "r²SCAN": 0.06, "HSE06": 0.04, "DD-PBE0": 0.04, "HISS": -0.11}, {"member": "cell 2, site 165", "note": "Its charges' forms lie up to 3.3 Å apart.", "r²SCAN": -0.25, "HSE06": -0.29, "DD-PBE0": -0.29, "HISS": -0.16, "HSE06, relaxed": -0.25}, {"member": "cell 3, site 86", "note": "Its charges' forms lie up to 3.9 Å apart.", "r²SCAN": -0.17, "HSE06": -0.03, "DD-PBE0": -0.02, "HISS": 0.24, "HSE06, relaxed": 0.04}, {"member": "cell 4, site 170", "note": "Its charges' forms lie up to 2.3 Å apart.", "r²SCAN": 0.34, "HSE06": 0.35, "DD-PBE0": 0.36, "HISS": 0.37, "HSE06, relaxed": 0.33}, {"member": "cell 5, site 124", "note": "One of its forms is shallow in r²SCAN.", "r²SCAN": 0.68, "HSE06": 0.73, "DD-PBE0": 0.74, "HISS": 0.8, "HSE06, relaxed": 0.69}, {"member": "cell 6, site 121", "r²SCAN": 0.47, "HSE06": 0.63, "DD-PBE0": 0.64, "HISS": 0.69, "HSE06, relaxed": 0.55}, {"member": "cell 7, site 91", "note": "Its charges' forms lie up to 2.5 Å apart.", "r²SCAN": -0.13, "HSE06": -0.14, "DD-PBE0": -0.14, "HISS": -0.05, "HSE06, relaxed": -0.14}], "agreement": {"margin": 0.05, "all methods": {"on_each_member's_sign": {"agree": 4, "disagree": 2, "too_close_to_tell": 1}, "on_each_pair's_order": {"agree": 17, "disagree": 2, "too_close_to_tell": 2}}, "HSE06 against r²SCAN": {"on_each_member's_sign": {"agree": 5, "disagree": 0, "too_close_to_tell": 2}, "on_each_pair's_order": {"agree": 20, "disagree": 0, "too_close_to_tell": 1}, "mean_difference": 0.0414, "mean_absolute_difference_as_percent_of_the_mean_size": 20.5, "mean_absolute_difference_in_changes_between_members_as_percent_of_their_mean_size": 21.6}, "DD-PBE0 against r²SCAN": {"on_each_member's_sign": {"agree": 5, "disagree": 0, "too_close_to_tell": 2}, "on_each_pair's_order": {"agree": 20, "disagree": 0, "too_close_to_tell": 1}, "mean_difference": 0.0471, "mean_absolute_difference_as_percent_of_the_mean_size": 22.4, "mean_absolute_difference_in_changes_between_members_as_percent_of_their_mean_size": 22.9}, "HISS against r²SCAN": {"on_each_member's_sign": {"agree": 4, "disagree": 2, "too_close_to_tell": 1}, "on_each_pair's_order": {"agree": 17, "disagree": 2, "too_close_to_tell": 2}, "mean_difference": 0.111, "mean_absolute_difference_as_percent_of_the_mean_size": 53.3, "mean_absolute_difference_in_changes_between_members_as_percent_of_their_mean_size": 47.6}, "HSE06, relaxed against r²SCAN": {"on_each_member's_sign": {"agree": 5, "disagree": 0, "too_close_to_tell": 1}, "on_each_pair's_order": {"agree": 14, "disagree": 0, "too_close_to_tell": 1}, "mean_difference": 0.0467, "mean_absolute_difference_as_percent_of_the_mean_size": 15.7, "mean_absolute_difference_in_changes_between_members_as_percent_of_their_mean_size": 19.6}}}, {"quantity": "the formation energy at charge 0, in eV", "methods_and_checks": ["Plane-wave PAW DFT in our DFT code, in periodic amorphous cells of about 72 metal atoms that a learned potential quenched and r²SCAN relaxed. r²SCAN found the structures, and the hybrids are single points there. DD-PBE0 has 1/ε∞ of exact exchange, and HISS is a double range-separated hybrid. Each site is an O that was chosen beside its cell's widest void. \"HSE06, relaxed\" is no single point, but has each structure converged again in HSE06. At each charge DFT relaxed starting structures about the site. Where a first round of those gave a form of the wanted sort, with an even number of electrons, a learned potential proposed more. The lowest form of that sort was taken, which needn't be the lowest in the cell. Where hops were searched, it then settled, step by step, into any lower minimum that it reaches with its charge kept, either over less than 0.2 eV or, if that minimum is no hop away, by a way no higher than its lowest hop. The film wasn't annealed about it. The two added O stay bonded: as a molecule at 0, a superoxide at −1 and a peroxide at −2. Unlike other even forms, the molecule was relaxed with spin, as a triplet, and has to keep at least 1.4 of its spin of 2 on its own atoms. Two separate added O may lie lower, and so may the charge −4, as two oxide ions. The first starts lay within about 3.5 Å of the chosen O, and were followed wherever they relaxed to. No dispersion correction was added, which would lower a molecule's energy in the film. Its turning and rattling are treated as harmonic vibrations, which is crude in a wide void. A formation energy has the Fermi level at the same method's conduction edge, counts O from ½O₂ at rest, and has Kumagai and Oba's correction for a charge's images. A level (q/q′) is the Fermi level at which those charges' lowest forms tie. Unless they say otherwise, levels are counted from the same method's conduction edge in the perfect cell, with its atoms at rest, so a positive one is in the band. The valence edge is that cell's highest filled level, and a level under it means that the holes would rather be in the band. Two charges' forms may lie at different places, and what is calculated from both then includes the energy of that move. A site that has no such form, as one that traps nothing, has no value. At 30 sites of ten such defects in three compositions, r²SCAN's search was repeated with up to twice the starts and other random shakes. Of their 55 forms, 51 kept their energy within 0.05 eV. The other four differed by 0.3 to 0.5 eV (20 to 35% of r²SCAN's mean gap), two each way, so a search can miss a lower form. In cells four times as large, relaxed again in r²SCAN at the lower cutoff and with no new search, 55 formation energies moved by 0.13 eV, and 39 levels by 0.12 (root mean squares; both about 9% of that gap). Those of charged added O, of two holes and of two trapped electrons moved by up to 0.5. At the same structures, 16 r²SCAN levels differed in VASP by 0.04 eV, and 47 formation energies by 0.08 (root mean squares; 3 and 6% of that gap). From each method's conduction edge, 27 two-electron levels of added O, and of N, F or Cl in an O's place, lay on average 0.60 eV higher in r²SCAN than in the RPA with G₀W₀'s edge, and 0.42 higher in HSE06 (20 and 14% of G₀W₀'s gap). DD-PBE0's and HISS's differed from the RPA's by 2 and 4% of it (root mean squares). No energy or level of this defect in an amorphous film was compared with a measurement, so those and their trends with composition are unchecked. We found no sound measured energy of a peroxide of In, Ga or Zn. In crystals, the enthalpies of making Li₂O₂, SrO₂ and BaO₂ from their metals' oxides and O₂ were compared with measured ones, at 298 K and with r²SCAN's harmonic modes. HSE06's were too high by 0.29 eV for each added O (a root mean square; 49% of their size), which misses our bar of 0.2 eV, DD-PBE0's by 49%, HISS's by 41% and r²SCAN's by 27%. HSE06's changes between metals were off by 17% of the measured changes, within our bar of 50%. HSE06's gap of amorphous InGaZnO₄ is 21% under measured ones, and DD-PBE0's and HISS's are 8 to 9% over."], "members": [{"member": "cell 1, site 143", "r²SCAN": 0.97, "HSE06": 1.5, "DD-PBE0": 1.49, "HISS": 1.4}, {"member": "cell 2, site 165", "r²SCAN": 0.8, "HSE06": 1.19, "DD-PBE0": 1.16, "HISS": 1.02, "HSE06, relaxed": 1.17}, {"member": "cell 3, site 86", "r²SCAN": 0.82, "HSE06": 1.26, "DD-PBE0": 1.25, "HISS": 1.18, "HSE06, relaxed": 1.25}, {"member": "cell 4, site 170", "r²SCAN": 0.98, "HSE06": 1.56, "DD-PBE0": 1.54, "HISS": 1.49, "HSE06, relaxed": 1.55}, {"member": "cell 5, site 124", "r²SCAN": 0.21, "HSE06": 0.65, "DD-PBE0": 0.65, "HISS": 0.61, "HSE06, relaxed": 0.62}, {"member": "cell 6, site 121", "r²SCAN": 0.48, "HSE06": 0.91, "DD-PBE0": 0.9, "HISS": 0.79, "HSE06, relaxed": 0.88}, {"member": "cell 7, site 91", "r²SCAN": 0.6, "HSE06": 1.05, "DD-PBE0": 1.03, "HISS": 0.92, "HSE06, relaxed": 1.03}], "agreement": {"margin": 0.05, "all methods": {"on_each_member's_sign": {"agree": 7, "disagree": 0}, "on_each_pair's_order": {"agree": 19, "disagree": 0, "too_close_to_tell": 2}}, "HSE06 against r²SCAN": {"on_each_member's_sign": {"agree": 7, "disagree": 0}, "on_each_pair's_order": {"agree": 19, "disagree": 0, "too_close_to_tell": 2}, "mean_difference": 0.466, "mean_absolute_difference_as_percent_of_the_mean_size": 67.1, "mean_absolute_difference_in_changes_between_members_as_percent_of_their_mean_size": 22.2}, "DD-PBE0 against r²SCAN": {"on_each_member's_sign": {"agree": 7, "disagree": 0}, "on_each_pair's_order": {"agree": 19, "disagree": 0, "too_close_to_tell": 2}, "mean_difference": 0.451, "mean_absolute_difference_as_percent_of_the_mean_size": 65.0, "mean_absolute_difference_in_changes_between_members_as_percent_of_their_mean_size": 23.1}, "HISS against r²SCAN": {"on_each_member's_sign": {"agree": 7, "disagree": 0}, "on_each_pair's_order": {"agree": 19, "disagree": 0, "too_close_to_tell": 2}, "mean_difference": 0.364, "mean_absolute_difference_as_percent_of_the_mean_size": 52.5, "mean_absolute_difference_in_changes_between_members_as_percent_of_their_mean_size": 33.9}, "HSE06, relaxed against r²SCAN": {"on_each_member's_sign": {"agree": 6, "disagree": 0}, "on_each_pair's_order": {"agree": 14, "disagree": 0, "too_close_to_tell": 1}, "mean_difference": 0.435, "mean_absolute_difference_as_percent_of_the_mean_size": 67.1, "mean_absolute_difference_in_changes_between_members_as_percent_of_their_mean_size": 21.9}}}, {"quantity": "the formation energy at charge −1, in eV", "methods_and_checks": ["Plane-wave PAW DFT in our DFT code, in periodic amorphous cells of about 72 metal atoms that a learned potential quenched and r²SCAN relaxed. r²SCAN found the structures, and the hybrids are single points there. DD-PBE0 has 1/ε∞ of exact exchange, and HISS is a double range-separated hybrid. Each site is an O that was chosen beside its cell's widest void. \"HSE06, relaxed\" is no single point, but has each structure converged again in HSE06. At each charge DFT relaxed starting structures about the site. Where a first round of those gave a form of the wanted sort, with an even number of electrons, a learned potential proposed more. The lowest form of that sort was taken, which needn't be the lowest in the cell. Where hops were searched, it then settled, step by step, into any lower minimum that it reaches with its charge kept, either over less than 0.2 eV or, if that minimum is no hop away, by a way no higher than its lowest hop. The film wasn't annealed about it. The two added O stay bonded: as a molecule at 0, a superoxide at −1 and a peroxide at −2. Unlike other even forms, the molecule was relaxed with spin, as a triplet, and has to keep at least 1.4 of its spin of 2 on its own atoms. Two separate added O may lie lower, and so may the charge −4, as two oxide ions. The first starts lay within about 3.5 Å of the chosen O, and were followed wherever they relaxed to. No dispersion correction was added, which would lower a molecule's energy in the film. Its turning and rattling are treated as harmonic vibrations, which is crude in a wide void. A formation energy has the Fermi level at the same method's conduction edge, counts O from ½O₂ at rest, and has Kumagai and Oba's correction for a charge's images. A level (q/q′) is the Fermi level at which those charges' lowest forms tie. Unless they say otherwise, levels are counted from the same method's conduction edge in the perfect cell, with its atoms at rest, so a positive one is in the band. The valence edge is that cell's highest filled level, and a level under it means that the holes would rather be in the band. Two charges' forms may lie at different places, and what is calculated from both then includes the energy of that move. A site that has no such form, as one that traps nothing, has no value. At 30 sites of ten such defects in three compositions, r²SCAN's search was repeated with up to twice the starts and other random shakes. Of their 55 forms, 51 kept their energy within 0.05 eV. The other four differed by 0.3 to 0.5 eV (20 to 35% of r²SCAN's mean gap), two each way, so a search can miss a lower form. In cells four times as large, relaxed again in r²SCAN at the lower cutoff and with no new search, 55 formation energies moved by 0.13 eV, and 39 levels by 0.12 (root mean squares; both about 9% of that gap). Those of charged added O, of two holes and of two trapped electrons moved by up to 0.5. At the same structures, 16 r²SCAN levels differed in VASP by 0.04 eV, and 47 formation energies by 0.08 (root mean squares; 3 and 6% of that gap). From each method's conduction edge, 27 two-electron levels of added O, and of N, F or Cl in an O's place, lay on average 0.60 eV higher in r²SCAN than in the RPA with G₀W₀'s edge, and 0.42 higher in HSE06 (20 and 14% of G₀W₀'s gap). DD-PBE0's and HISS's differed from the RPA's by 2 and 4% of it (root mean squares). No energy or level of this defect in an amorphous film was compared with a measurement, so those and their trends with composition are unchecked. We found no sound measured energy of a peroxide of In, Ga or Zn. In crystals, the enthalpies of making Li₂O₂, SrO₂ and BaO₂ from their metals' oxides and O₂ were compared with measured ones, at 298 K and with r²SCAN's harmonic modes. HSE06's were too high by 0.29 eV for each added O (a root mean square; 49% of their size), which misses our bar of 0.2 eV, DD-PBE0's by 49%, HISS's by 41% and r²SCAN's by 27%. HSE06's changes between metals were off by 17% of the measured changes, within our bar of 50%. HSE06's gap of amorphous InGaZnO₄ is 21% under measured ones, and DD-PBE0's and HISS's are 8 to 9% over."], "members": [{"member": "cell 1, site 143", "r²SCAN": 0.57, "HSE06": 0.87, "DD-PBE0": 0.52, "HISS": 0.28}, {"member": "cell 2, site 165", "r²SCAN": 0.52, "HSE06": 0.79, "DD-PBE0": 0.43, "HISS": 0.13, "HSE06, relaxed": 0.73}, {"member": "cell 3, site 86", "r²SCAN": 0.38, "HSE06": 0.51, "DD-PBE0": 0.15, "HISS": -0.28, "HSE06, relaxed": 0.42}, {"member": "cell 4, site 170", "r²SCAN": 0.63, "HSE06": 0.96, "DD-PBE0": 0.6, "HISS": 0.37, "HSE06, relaxed": 0.91}, {"member": "cell 5, site 124", "r²SCAN": -0.12, "HSE06": 0.1, "DD-PBE0": -0.25, "HISS": -0.49, "HSE06, relaxed": 0.05}, {"member": "cell 6, site 121", "r²SCAN": -0.01, "HSE06": 0.16, "DD-PBE0": -0.19, "HISS": -0.47, "HSE06, relaxed": 0.1}, {"member": "cell 7, site 91", "r²SCAN": 0.47, "HSE06": 0.76, "DD-PBE0": 0.4, "HISS": 0.14, "HSE06, relaxed": 0.7}], "agreement": {"margin": 0.05, "all methods": {"on_each_member's_sign": {"agree": 4, "disagree": 3}, "on_each_pair's_order": {"agree": 18, "disagree": 0, "too_close_to_tell": 3}}, "HSE06 against r²SCAN": {"on_each_member's_sign": {"agree": 5, "disagree": 1, "too_close_to_tell": 1}, "on_each_pair's_order": {"agree": 19, "disagree": 0, "too_close_to_tell": 2}, "mean_difference": 0.244, "mean_absolute_difference_as_percent_of_the_mean_size": 63.3, "mean_absolute_difference_in_changes_between_members_as_percent_of_their_mean_size": 26.2}, "DD-PBE0 against r²SCAN": {"on_each_member's_sign": {"agree": 6, "disagree": 0, "too_close_to_tell": 1}, "on_each_pair's_order": {"agree": 19, "disagree": 0, "too_close_to_tell": 2}, "mean_difference": -0.111, "mean_absolute_difference_as_percent_of_the_mean_size": 28.9, "mean_absolute_difference_in_changes_between_members_as_percent_of_their_mean_size": 25.9}, "HISS against r²SCAN": {"on_each_member's_sign": {"agree": 5, "disagree": 1, "too_close_to_tell": 1}, "on_each_pair's_order": {"agree": 18, "disagree": 0, "too_close_to_tell": 3}, "mean_difference": -0.394, "mean_absolute_difference_as_percent_of_the_mean_size": 102.2, "mean_absolute_difference_in_changes_between_members_as_percent_of_their_mean_size": 45.1}, "HSE06, relaxed against r²SCAN": {"on_each_member's_sign": {"agree": 4, "disagree": 0, "too_close_to_tell": 2}, "on_each_pair's_order": {"agree": 13, "disagree": 0, "too_close_to_tell": 2}, "mean_difference": 0.173, "mean_absolute_difference_as_percent_of_the_mean_size": 48.8, "mean_absolute_difference_in_changes_between_members_as_percent_of_their_mean_size": 29.5}}}, {"quantity": "the formation energy at charge −2, in eV", "methods_and_checks": ["Plane-wave PAW DFT in our DFT code, in periodic amorphous cells of about 72 metal atoms that a learned potential quenched and r²SCAN relaxed. r²SCAN found the structures, and the hybrids are single points there. DD-PBE0 has 1/ε∞ of exact exchange, and HISS is a double range-separated hybrid. Each site is an O that was chosen beside its cell's widest void. \"HSE06, relaxed\" is no single point, but has each structure converged again in HSE06. At each charge DFT relaxed starting structures about the site. Where a first round of those gave a form of the wanted sort, with an even number of electrons, a learned potential proposed more. The lowest form of that sort was taken, which needn't be the lowest in the cell. Where hops were searched, it then settled, step by step, into any lower minimum that it reaches with its charge kept, either over less than 0.2 eV or, if that minimum is no hop away, by a way no higher than its lowest hop. The film wasn't annealed about it. The two added O stay bonded: as a molecule at 0, a superoxide at −1 and a peroxide at −2. Unlike other even forms, the molecule was relaxed with spin, as a triplet, and has to keep at least 1.4 of its spin of 2 on its own atoms. Two separate added O may lie lower, and so may the charge −4, as two oxide ions. The first starts lay within about 3.5 Å of the chosen O, and were followed wherever they relaxed to. No dispersion correction was added, which would lower a molecule's energy in the film. Its turning and rattling are treated as harmonic vibrations, which is crude in a wide void. A formation energy has the Fermi level at the same method's conduction edge, counts O from ½O₂ at rest, and has Kumagai and Oba's correction for a charge's images. A level (q/q′) is the Fermi level at which those charges' lowest forms tie. Unless they say otherwise, levels are counted from the same method's conduction edge in the perfect cell, with its atoms at rest, so a positive one is in the band. The valence edge is that cell's highest filled level, and a level under it means that the holes would rather be in the band. Two charges' forms may lie at different places, and what is calculated from both then includes the energy of that move. A site that has no such form, as one that traps nothing, has no value. At 30 sites of ten such defects in three compositions, r²SCAN's search was repeated with up to twice the starts and other random shakes. Of their 55 forms, 51 kept their energy within 0.05 eV. The other four differed by 0.3 to 0.5 eV (20 to 35% of r²SCAN's mean gap), two each way, so a search can miss a lower form. In cells four times as large, relaxed again in r²SCAN at the lower cutoff and with no new search, 55 formation energies moved by 0.13 eV, and 39 levels by 0.12 (root mean squares; both about 9% of that gap). Those of charged added O, of two holes and of two trapped electrons moved by up to 0.5. At the same structures, 16 r²SCAN levels differed in VASP by 0.04 eV, and 47 formation energies by 0.08 (root mean squares; 3 and 6% of that gap). From each method's conduction edge, 27 two-electron levels of added O, and of N, F or Cl in an O's place, lay on average 0.60 eV higher in r²SCAN than in the RPA with G₀W₀'s edge, and 0.42 higher in HSE06 (20 and 14% of G₀W₀'s gap). DD-PBE0's and HISS's differed from the RPA's by 2 and 4% of it (root mean squares). No energy or level of this defect in an amorphous film was compared with a measurement, so those and their trends with composition are unchecked. We found no sound measured energy of a peroxide of In, Ga or Zn. In crystals, the enthalpies of making Li₂O₂, SrO₂ and BaO₂ from their metals' oxides and O₂ were compared with measured ones, at 298 K and with r²SCAN's harmonic modes. HSE06's were too high by 0.29 eV for each added O (a root mean square; 49% of their size), which misses our bar of 0.2 eV, DD-PBE0's by 49%, HISS's by 41% and r²SCAN's by 27%. HSE06's changes between metals were off by 17% of the measured changes, within our bar of 50%. HSE06's gap of amorphous InGaZnO₄ is 21% under measured ones, and DD-PBE0's and HISS's are 8 to 9% over."], "members": [{"member": "cell 1, site 143", "r²SCAN": 0.25, "HSE06": 0.28, "DD-PBE0": -0.42, "HISS": -0.95, "HSE06, relaxed": 0.19}, {"member": "cell 2, site 165", "r²SCAN": -0.01, "HSE06": 0.1, "DD-PBE0": -0.58, "HISS": -0.92, "HSE06, relaxed": 0.04}, {"member": "cell 3, site 86", "r²SCAN": -0.23, "HSE06": -0.27, "DD-PBE0": -0.96, "HISS": -1.5, "HSE06, relaxed": -0.36}, {"member": "cell 4, site 170", "r²SCAN": 0.61, "HSE06": 0.71, "DD-PBE0": 0.03, "HISS": -0.37, "HSE06, relaxed": 0.61}, {"member": "cell 5, site 124", "note": "One of its forms is shallow in r²SCAN.", "r²SCAN": 0.23, "HSE06": 0.28, "DD-PBE0": -0.4, "HISS": -0.78, "HSE06, relaxed": 0.17}, {"member": "cell 6, site 121", "r²SCAN": -0.04, "HSE06": 0.04, "DD-PBE0": -0.65, "HISS": -1.04, "HSE06, relaxed": -0.13}, {"member": "cell 7, site 91", "r²SCAN": 0.21, "HSE06": 0.32, "DD-PBE0": -0.36, "HISS": -0.68, "HSE06, relaxed": 0.23}], "agreement": {"margin": 0.05, "all methods": {"on_each_member's_sign": {"agree": 1, "disagree": 5, "too_close_to_tell": 1}, "on_each_pair's_order": {"agree": 16, "disagree": 0, "too_close_to_tell": 5}}, "HSE06 against r²SCAN": {"on_each_member's_sign": {"agree": 5, "disagree": 0, "too_close_to_tell": 2}, "on_each_pair's_order": {"agree": 17, "disagree": 0, "too_close_to_tell": 4}, "mean_difference": 0.0629, "mean_absolute_difference_as_percent_of_the_mean_size": 32.9, "mean_absolute_difference_in_changes_between_members_as_percent_of_their_mean_size": 19.8}, "DD-PBE0 against r²SCAN": {"on_each_member's_sign": {"agree": 1, "disagree": 3, "too_close_to_tell": 3}, "on_each_pair's_order": {"agree": 17, "disagree": 0, "too_close_to_tell": 4}, "mean_difference": -0.623, "mean_absolute_difference_as_percent_of_the_mean_size": 275.9, "mean_absolute_difference_in_changes_between_members_as_percent_of_their_mean_size": 21.9}, "HISS against r²SCAN": {"on_each_member's_sign": {"agree": 1, "disagree": 4, "too_close_to_tell": 2}, "on_each_pair's_order": {"agree": 16, "disagree": 0, "too_close_to_tell": 5}, "mean_difference": -1.04, "mean_absolute_difference_as_percent_of_the_mean_size": 459.5, "mean_absolute_difference_in_changes_between_members_as_percent_of_their_mean_size": 52.4}, "HSE06, relaxed against r²SCAN": {"on_each_member's_sign": {"agree": 5, "disagree": 0, "too_close_to_tell": 2}, "on_each_pair's_order": {"agree": 17, "disagree": 0, "too_close_to_tell": 4}, "mean_difference": -0.0386, "mean_absolute_difference_as_percent_of_the_mean_size": 25.9, "mean_absolute_difference_in_changes_between_members_as_percent_of_their_mean_size": 24.6}}}, {"quantity": "the barrier of the lowest hop found at charge 0 (O₂ moves to another place), in eV", "methods_and_checks": ["Plane-wave PAW DFT in our DFT code, in periodic amorphous cells of about 72 metal atoms that a learned potential quenched and r²SCAN relaxed. r²SCAN found the structures, and the hybrids are single points there. DD-PBE0 has 1/ε∞ of exact exchange, and HISS is a double range-separated hybrid. Each site is an O that was chosen beside its cell's widest void. \"HSE06, relaxed\" is no single point, but has each structure converged again in HSE06. At each charge DFT relaxed starting structures about the site. Where a first round of those gave a form of the wanted sort, with an even number of electrons, a learned potential proposed more. The lowest form of that sort was taken, which needn't be the lowest in the cell. Where hops were searched, it then settled, step by step, into any lower minimum that it reaches with its charge kept, either over less than 0.2 eV or, if that minimum is no hop away, by a way no higher than its lowest hop. The film wasn't annealed about it. The two added O stay bonded: as a molecule at 0, a superoxide at −1 and a peroxide at −2. Unlike other even forms, the molecule was relaxed with spin, as a triplet, and has to keep at least 1.4 of its spin of 2 on its own atoms. Two separate added O may lie lower, and so may the charge −4, as two oxide ions. The first starts lay within about 3.5 Å of the chosen O, and were followed wherever they relaxed to. No dispersion correction was added, which would lower a molecule's energy in the film. Its turning and rattling are treated as harmonic vibrations, which is crude in a wide void. A hop moves the defect by over 1.5 Å, or changes which anions are bonded to each other. It keeps its charge all the way, and in r²SCAN has a barrier back of at least 0.15 eV. Ways on which the charge leaves for a band weren't aimed at, and don't count. A hop may only cross the void that it's in, and leaving that can take several times as much, so the lowest doesn't show how mobile it is. It starts beside its cell's widest void, so the barriers to leaving that are probably higher than those between narrower places. Only the triplet's moves to other voids were aimed at, and at most sites only to those in which the molecule has at least 1.6 of its spin. That shuts out narrow voids, and any where it shares its spin with the film's O. A way counts if it keeps 1.4 at every minimum, though it may have less at a saddle. Splitting, or bonding to the film's O as a singlet, may be easier. A hop's barrier is r²SCAN's highest saddle over the start, with no zero-point energy or correction for images. Where it has several, those within 0.1 eV of that one were tested too, and some lower ones, as where its prefactor is large. Its rate adds the waiting time over any of them that lengthens the wait by a quarter or more in some method. An untested one may still be the slowest. A rate is along that one way, and counts no time in any minimum but the start. A hop's end may fall further. A single hop may be undone, so these aren't the activation energies of diffusion. A hop is a site's lowest of its sort in r²SCAN, even where the defect would sooner ionise. A site has no value where none of that sort was converged, and may have none where its search suggests a lower one, so those that have one needn't be typical. Nor has it one in a method in which the hop is shallow, with a filled level at its start or a counted saddle over the conduction edge or within 0.3 eV of it. Of a site's hops that end with the same sort of bonds among anions, only the lowest counts, and none does where a lower way was left unjoined. At 14 sites of seven such defects in two compositions, r²SCAN's search was repeated with about twice the starts and paths. Two, of F and Cl in an O's place, found lower starts and hadn't ended. Of the others' 14 lowest barriers, eight stayed within 0.05 eV, and six fell, by 3 to 23%, so a lower hop is often missed. Converged again in cells four times as large, in r²SCAN at the lower cutoff, 13 barriers moved by 0.06 eV (root mean square; 4% of their mean), and one of them by about 20%. Another, which moves 26 atoms, didn't converge there. At the same structures, 94 r²SCAN barriers, none of them O₂'s, differed in VASP by 0.05 eV (root mean square; 4% of their mean), and the oxide ion's by 9%. Against the RPA at the same structures, 131 barriers of F, Cl, N₂ and the oxide ion differed by 8% in r²SCAN, 4% in HSE06, 5% in DD-PBE0 and 14% in HISS (root mean squares, over their mean of 1.3 eV). These defects' prefactors weren't tested, and nor was the harmonic approximation. We know of no measured barrier or rate that is surely this defect's, so these values are unchecked."], "members": [{"member": "cell 2, site 165", "note": "With electrons at the conduction edge, in some method it may sooner change its charge.", "r²SCAN": 1.6, "HSE06": 1.87, "DD-PBE0": 1.88, "HISS": 2.08}, {"member": "cell 3, site 86", "note": "With electrons at the conduction edge, in some method it may sooner change its charge.", "r²SCAN": 0.89, "HSE06": 1.0, "DD-PBE0": 1.0, "HISS": 1.06, "HSE06, relaxed": 0.98}, {"member": "cell 5, site 124", "note": "With electrons at the conduction edge, in some method it may sooner change its charge.", "r²SCAN": 2.92, "HSE06": 3.0, "DD-PBE0": 2.99, "HISS": 2.88, "HSE06, relaxed": 2.97}, {"member": "cell 6, site 121", "note": "With electrons at the conduction edge, in some method it may sooner change its charge.", "r²SCAN": 1.73, "HSE06": 1.58, "DD-PBE0": 1.57, "HISS": 1.44, "HSE06, relaxed": 1.62}, {"member": "cell 7, site 91", "note": "With electrons at the conduction edge, in some method it may sooner change its charge.", "r²SCAN": 1.27, "HSE06": 1.31, "DD-PBE0": 1.31, "HISS": 1.37, "HSE06, relaxed": 1.31}], "agreement": {"margin": 0.05, "all methods": {"on_each_member's_sign": {"agree": 5, "disagree": 0}, "on_each_pair's_order": {"agree": 9, "disagree": 1}}, "HSE06 against r²SCAN": {"on_each_member's_sign": {"agree": 5, "disagree": 0}, "on_each_pair's_order": {"agree": 9, "disagree": 1}, "mean_difference": 0.07, "mean_absolute_difference_as_percent_of_the_mean_size": 7.7, "mean_absolute_difference_in_changes_between_members_as_percent_of_their_mean_size": 20.1}, "DD-PBE0 against r²SCAN": {"on_each_member's_sign": {"agree": 5, "disagree": 0}, "on_each_pair's_order": {"agree": 9, "disagree": 1}, "mean_difference": 0.068, "mean_absolute_difference_as_percent_of_the_mean_size": 7.8, "mean_absolute_difference_in_changes_between_members_as_percent_of_their_mean_size": 21.0}, "HISS against r²SCAN": {"on_each_member's_sign": {"agree": 5, "disagree": 0}, "on_each_pair's_order": {"agree": 9, "disagree": 1}, "mean_difference": 0.084, "mean_absolute_difference_as_percent_of_the_mean_size": 12.8, "mean_absolute_difference_in_changes_between_members_as_percent_of_their_mean_size": 38.7}, "HSE06, relaxed against r²SCAN": {"on_each_member's_sign": {"agree": 4, "disagree": 0}, "on_each_pair's_order": {"agree": 6, "disagree": 0}, "mean_difference": 0.0175, "mean_absolute_difference_as_percent_of_the_mean_size": 4.3, "mean_absolute_difference_in_changes_between_members_as_percent_of_their_mean_size": 9.3}}}]}